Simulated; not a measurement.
{"film": "amorphous In–Sn oxide (In:Sn = 1:1)", "defect": "an oxygen vacancy", "series": "Oxygen vacancies in amorphous In–Sn oxide (In:Sn = 1:1), from site to site", "method": "Plane-wave PAW DFT in our DFT code, at the one k-point (¼, ¼, ¼) and at the film's own fixed lattice. r²SCAN found the structures, with the middle of a smooth cutoff at 330 eV in the searches and then at 540 eV. HSE06, DD-PBE0 and HISS are single points at those structures, at 510 eV. DD-PBE0 has 1/ε∞ = 0.252 of exact exchange, by the film's calculated ε∞, and HISS is a double range-separated hybrid. An even number of electrons was relaxed without spin, and then tested for a lower magnetic state in r²SCAN, but in the hybrids only at saddles with a narrow gap. \"HSE06, relaxed\" is no single point, but has each structure converged again in HSE06. At each charge DFT relaxed starting structures about the site, and for a full shell that stayed there a learned potential proposed more. The lowest form at the site was taken, which needn't be the lowest in the cell. Where hops were searched, it then settled, step by step, into any lower minimum that it reaches with its electrons kept, either over less than 0.2 eV or, if that minimum is no hop away, by a way no higher than its lowest hop. Values are for the settled form unless they say otherwise. A vacancy lies at that O site of the perfect film which is left over when all O are matched to those by the least movement, so it can move while trapped electrons stay on some of the same metals. An ionised one often settles at another site, and its main level then includes that move. Annealing, which wasn't done, would let an ionised one find lower sites and the glass close up further about it, and so raise its levels. Where no other start held two electrons, some moved metals or an O by 1 to 3 Å to make room for them, and how fast such a form arises is unknown. A formation energy has the Fermi level at the conduction edge, counts O from ½O₂ and H from ½H₂ at rest, and has Kumagai and Oba's correction for a charge's images. A level (q/q′) is the Fermi level at which those charges tie. Levels are counted from the same method's conduction edge in the perfect cell, with its atoms at rest, so a negative one is in the gap and a positive one in the band. That edge is at Γ, from a 2×2×2 mesh. Electrons that spread over more than a quarter of the atoms are the band's, and give no value. Atoms' shares and charges, lengths and harmonic wavenumbers are r²SCAN's. A free energy adds the ideal gas and three modes for each atom that comes or goes, and no other change in the film's vibrations or edges. To see whether the glass itself had relaxed, each full shell's form was undone, with any missing O put back in the best of up to 25 holes. A form one hop away wasn't, and may include such a gain. It's the end of one of the lowest few hops, and others may end lower. A metal counts as bonded to O and to H within 2.65 and 2.45 Å for In and 2.6 and 2.35 Å for Sn. A bond to O is broken or made if it passes that by 0.15 Å on both sides. Coordinates are in Å from the O, the vacant site, the H or the middle of two H.", "film's_making": "The film is modelled by 6 cubic and periodic cells of 154 atoms, with no surface and no hydrogen of their own. They're fully oxidised (In at +3, Sn at +4), so no cation dopes them, and they have no carriers. A learned potential cooled each from a melt, at 30 K/ps from 1,900 to 700 K, at no pressure. Its cations began mixed at random, and cells so small can't show whether they would separate. 1 more of this film's cells was dropped for beginning to crystallise. r²SCAN relaxed the cells to zero pressure, though a cube keeps a shear stress, mostly of 1 to 2 GPa, and aged them: it put a vacancy (neutral, and +2) or a proton at each O, or a hydride beside each metal atom, relaxed, undid that and relaxed again, and kept forms that were over 0.04 eV lower with no O–O or metal–metal bond. A wider search can still find lower ones. A sputtered or ALD film isn't made so, and its structure may differ.", "known_errors": "A random sample of defects was repeated, across some tens of amorphous oxides of In or Sn with various other cations. At the same structures, 34 r²SCAN levels differed in VASP by 0.03 eV, and 70 formation energies by 0.05 (root mean squares; 2 and 4% of the gap). From each method's conduction edge, 136 levels lay on average 0.53 eV higher in r²SCAN than in the RPA with G₀W₀'s edge, and 0.38 higher in HSE06 (20 and 14% of G₀W₀'s gap). DD-PBE0's and HISS's differed from the RPA's by 2 and 4% of it (root mean squares), though their gaps are 19 and 23% wider. None of those was a one-electron level, or that of a hydroxyl's own search. The following tests are of the same methods in amorphous In–Ga–Zn oxides, and not in this film. At 34 sites r²SCAN's search was repeated with twice the effort and another seed. Of their 60 forms, 49 kept their energy within 0.05 eV. Seven came out lower, by up to 0.4 eV (about 30% of r²SCAN's gap), and four higher, by up to 0.75. Forms in five compositions were relaxed again in cells eight times as large, in r²SCAN at the lower cutoff and with no new search. Some bare vacancies then gave their electrons to the band, and fell by 0.4 to 1.5 eV (30% of r²SCAN's gap or more), so the small cell can hold forms that a film wouldn't. They were all three neutral ones whose filled level lay within 0.3 eV of the conduction edge, three of 13 from there to 0.7, and seven of nine at +1 within 0.6, but none of 13 deeper forms. With electrons kept at the defect, 39 levels moved by 0.05 eV (root mean square; 4% of that gap), and 81 formation energies by 0.06, but 20 others, in which more than five atoms move over 0.5 Å, by 0.18 (15%). Where the ionised vacancy barely stays at its site, how far it settles depends on the search. ", "lab_check": "Nothing that this method gives for defects in this film has been checked against measurements. Against six measured amorphous oxides with Sn or Mg, HSE06's gaps were on average 31% too narrow, and HISS's and DD-PBE0's 12 and 15% off (root mean squares). What follows is of the same method in oxides of In, Ga and Zn alone. We found no measured thermodynamic level or formation energy of this defect in an amorphous film, so those and their trends with composition are unchecked. In crystalline ZnO, each method makes the vacancy deep, with no stable +1 charge, as is observed. Its filled level's depth there was 32% (1.0 eV) less than its absorption peak's energy in HSE06, which misses our bar of 0.8 eV, and 9 to 11% less in DD-PBE0 and HISS. With no bar set, 53 neutral vacancies' filled levels in amorphous InGaZnO₄ were compared with the mean optical depths of states in two sorts of transistor, which were put down to vacancies only by comparison with DFT. On average HSE06's were 17 and 31% too shallow, DD-PBE0's 36 and 13% too deep, and HISS's within 15%. HSE06's gap of amorphous InGaZnO₄ is 21% under measured ones, and DD-PBE0's and HISS's are 8 to 9% over.", "cell": {"atoms": "In28 Sn28 O98", "side_Å": 12.64, "film's_density_g/cm³": 6.7}, "site": "cell 6, site 95 (In2Sn), an O that was chosen at random, apart from its cell's others", "that_O_in_the_perfect_film": {"its_metals_(and_how_many_O_each_has)": "Sn at 2.00 Å (6 O), In at 2.07 Å (5 O), In at 2.09 Å (6 O)", "Bader_charge_e": -1.27, "electron's_potential_energy_over_the_mean_at_O_eV": -0.23, "atoms_within_3.5_Å_xyz": "O 0.00 0.00 0.00; Sn -0.62 1.23 -1.45; In 0.06 0.09 2.06; In 0.15 -1.69 -1.22; O 2.44 -1.02 -0.23; O -1.46 -0.57 -2.21; O -2.05 0.33 2.09; O 1.13 0.77 -2.70; O -2.47 1.61 -0.76; O 0.60 2.86 -1.10; O 0.36 2.15 2.29; O -0.66 -3.30 -0.26; O 2.37 0.29 2.52"}, "cell's_gap_eV": {"r²SCAN": 1.22, "HSE06": 2.18, "DD-PBE0": 2.89, "HISS": 3.13, "HSE06, relaxed": 2.3}, "calculated_static_permittivity_in_the_correction": 15.3, "charges": [{"charge": "+2", "starting_structures": "27, of which 17 went to another place or bonding", "has_settled_at_another_O_site": {"its_metals_(and_how_many_O_each_has)": "Sn at 2.04 Å (6 O), Sn at 2.10 Å (6 O), In at 2.32 Å (6 O), In at 2.58 Å (6 O)", "Bader_charge_e": -1.27, "electron's_potential_energy_over_the_mean_at_O_eV": -0.0}, "from_the_chosen_site_Å": 2.66, "film's_change": {"furthest_move": "O by 2.32 Å", "move_over_0.5_Å": "5 O, 3 Sn and 1 In", "bonds_broken": "1 In–O and 5 Sn–O", "bonds_made": "2 In–O and 4 Sn–O"}, "atoms_within_3.5_Å_xyz": "O 1.13 -0.77 0.95; Sn 0.85 -1.66 -0.92; O -2.17 0.83 0.27; O -0.86 -1.19 -1.89; Sn 1.49 1.14 1.68; O 1.89 -0.18 -1.78; O 1.37 2.27 -0.15; In 0.84 1.56 -2.17; In -2.63 -0.92 -0.83; O -0.21 1.18 2.92; O -1.46 -1.88 2.14; O -0.22 -3.24 0.05; O -1.25 1.76 -2.49; In 0.59 -2.14 2.50; In -2.34 1.05 2.37", "formation_energy_eV": {"r²SCAN": 1.08, "HSE06": 1.17, "DD-PBE0": 1.82, "HISS": 2.2, "HSE06, relaxed": 1.31}, "of_which_the_images'_correction_in_r²SCAN_eV": 0.21, "formation_energy_at_the_chosen_site,_before_it_settles_eV": {"r²SCAN": 4.03, "HSE06": 4.12, "DD-PBE0": 4.77, "HISS": 5.32, "HSE06, relaxed": 4.14}}, {"charge": "+1", "starting_structures": "4, of which 1 gave electrons to the conduction band", "trapped_electrons": {"of_the_highest_filled_level": "Sn with 5 O has 20% (and gains 0.47 e), In with 4 O has 8% (and gains 0.17 e), In with 5 O has 6% (and gains 0.13 e)", "closest_of_those_metals": "Sn–In at 3.05 Å, against 3.03 in the perfect film"}, "film's_change": {"furthest_move": "O by 0.29 Å"}, "trapped_electrons'_Kohn–Sham_level_eV": {"r²SCAN": -0.64, "HSE06": -1.12, "DD-PBE0": -1.78, "HISS": -1.69, "HSE06, relaxed": -1.09}, "formation_energy_eV": {"r²SCAN": 3.92, "HSE06": 3.96, "DD-PBE0": 4.31, "HISS": 4.86, "HSE06, relaxed": 3.98}, "of_which_the_images'_correction_in_r²SCAN_eV": 0.1}, {"charge": "0", "starting_structures": "30", "trapped_electrons": {"of_the_highest_filled_level": "Sn with 5 O has 15% (and gains 0.67 e), In with 4 O has 9% (and gains 0.29 e), In with 4 O has 9% (and gains 0.31 e)", "closest_of_those_metals": "Sn–In at 2.84 Å, against 3.03 in the perfect film"}, "film's_change": {"furthest_move": "In by 0.22 Å"}, "atoms_within_3.5_Å_xyz": "Sn -0.56 1.17 -1.34; In 0.21 -1.55 -1.06; In 0.07 0.08 1.99; O 2.30 -0.93 -0.22; O -1.48 -0.64 -2.15; O -2.04 0.28 2.00; O -2.46 1.60 -0.75; O 1.17 0.77 -2.73; O 0.64 2.86 -1.08; O 0.35 2.15 2.25; O -0.64 -3.26 -0.31; O 2.35 0.30 2.49", "trapped_electrons'_Kohn–Sham_level_eV": {"r²SCAN": -0.78, "HSE06": -1.31, "DD-PBE0": -1.98, "HISS": -1.86, "HSE06, relaxed": -1.34}, "formation_energy_eV": {"r²SCAN": 3.55, "HSE06": 3.41, "DD-PBE0": 3.44, "HISS": 3.93, "HSE06, relaxed": 3.41}, "a_lower_form_one_hop_away": {"hop": "the vacancy moves", "barrier_in_r²SCAN_eV": 0.21, "formation_energy_eV": {"r²SCAN": 2.03, "HSE06": 1.76, "DD-PBE0": 1.79, "HISS": 2.14, "HSE06, relaxed": 1.72}}}], "level_(+2/0)_from_the_conduction_edge_eV": {"r²SCAN": 1.24, "HSE06": 1.12, "DD-PBE0": 0.81, "HISS": 0.87, "HSE06, relaxed": 1.05}, "that_level_with_the_lower_forms_one_hop_away_eV": {"r²SCAN": 0.47, "HSE06": 0.29, "DD-PBE0": -0.01, "HISS": -0.03, "HSE06, relaxed": 0.2}, "stable_charge_at_the_conduction_edge,_before_any_hop": {"r²SCAN": "+2", "HSE06": "+2", "DD-PBE0": "+2", "HISS": "+2", "HSE06, relaxed": "+2"}, "those_methods_agree_on_it": true, "levels_with_every_charge_at_the_chosen_site_eV": {"(+2/0)": {"r²SCAN": -0.24, "HSE06": -0.35, "DD-PBE0": -0.67, "HISS": -0.69, "HSE06, relaxed": -0.37}, "(+2/+1)": {"r²SCAN": -0.1, "HSE06": -0.16, "DD-PBE0": -0.46, "HISS": -0.46, "HSE06, relaxed": -0.15}, "(+1/0)": {"r²SCAN": -0.37, "HSE06": -0.55, "DD-PBE0": -0.87, "HISS": -0.92, "HSE06, relaxed": -0.58}}, "correlation_energy_U_there,_the_second_electron's_level_less_the_first's_eV": {"r²SCAN": -0.27, "HSE06": -0.4, "DD-PBE0": -0.41, "HISS": -0.46, "HSE06, relaxed": -0.42}, "notes": ["At charge +2, the film doesn't go back once the defect is undone, but in r²SCAN stays 0.14 eV over where it began.", "In DD-PBE0 and HISS, the other charge is the stable one after that hop.", "At charge +2, a plain relaxation, as the O left it, took the vacancy to another site, and lower than its form at the chosen site settled, so it settled from there instead."], "note_on_the_runs": "A run of rough relaxations has up to four, with the time of all and the steps of the longest.", "run_times": ["rough r²SCAN relaxations of a search, in our DFT code, 38 runs (153 to 154 atoms): 58 to 1,239 s each on 4 vCPUs (AMD EPYC, AMD EPYC 9755, Intel Xeon).", "relaxations with a learned potential, and not DFT, 2 runs (153 atoms): 7 to 8 s each on one shared H100.", "r²SCAN relaxation and single point, in our DFT code, 6 runs (153 to 154 atoms): 156 to 423 s each on 8 vCPUs (AMD EPYC, AMD EPYC 9755, Intel Xeon).", "single points in HSE06, DD-PBE0, HISS, with the search for lower states, in our DFT code, 5 runs (153 to 154 atoms): 37 to 138 s each on one H100.", "HSE06 relaxation and single point, in our DFT code, 5 runs (153 to 154 atoms): 20 to 58 s each on one H100.", "the molecule O₂ in each method, in our DFT code (2 atoms): 72 s on one H200.", "r²SCAN force constants by finite differences, in our DFT code (154 atoms): 224 s on 8 vCPUs (Intel Xeon).", "single points in r²SCAN, HSE06, DD-PBE0, HISS, with the search for lower states, in our DFT code (154 atoms): 118 s on one H100.", "single points in HSE06, with the search for lower states, in our DFT code (154 atoms): 39 s on one H100."]}